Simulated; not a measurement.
{"formula": "Ba2(BO3)Br", "space_group": "P-3m1", "property": "point defect", "of": {"defect": "K on Ba's site", "site": ["Ba", "2d", "1/3", "2/3", 0.7019]}, "method": {"name": "HSE06 supercell at one k-point, with the atoms held where r²SCAN left them after a search in PBEsol, and corrected for its size", "program": "VASP 6.6.1, with our DFT code for the band gap and the permittivities, and pydefect 0.10.1 for the correction", "known_error": "Only two deep acceptors' levels were checked, which were 0.06 and 0.13 eV deeper than measured; it binds localised holes less deeply than our study in r²SCAN, by up to 2 eV in the widest gaps."}, "notes": ["Charges from +1 to −1 were calculated, in a supercell of 56 atoms whose images lie 11.1 Å apart. There, at one mean-value k-point, away from Γ, VASP relaxed nine defect structures with PBEsol, and then, with r²SCAN, the best at each charge that the defect held. A relaxation stops, often at its first step in the second functional, once it is predicted to gain under 4 meV more in the first or 8 meV in the second, and that gain is counted. One that runs out of steps may have up to 50 meV left. The size correction (after Kumagai and Oba) uses a static permittivity of 7.5 to 9.5 by axis. Of two sites it is on the one that is lowest at a charge of −1, by 0.16 eV in PBEsol. Its other charges were started only there, and on another site its levels may differ.", "Only the nearest neighbours are listed, so longer bonds may be left out.", "The remaining notes are on the crystal's structure and ground state.", "The gap in r²SCAN is typically 20 to 30% too narrow, by our tests."], "caution": "Some of these results are doubtful; see the notes after them.", "values": {"host_band_gap_eV": 4.89, "stable_charges": [0, -1], "further_charges_may_be_stable": true, "transition_levels": [{"charges": "0/-1", "above_valence_band_eV": null, "below_conduction_band_eV": null}]}, "structure": {"cell": {"a": 5.527, "c": 11.089}, "sites": [["Ba", "2d", "1/3", "2/3", 0.0733], ["Ba", "2d", "1/3", "2/3", 0.7019], ["B", "2c", 0, 0, 0.1322], ["O", "6i", 0.1449, 0.8551, 0.8681], ["Br", "2d", "1/3", "2/3", 0.3874]], "relaxed_in": "r²SCAN", "starting_structure": "a calculated one from the Open Quantum Materials Database"}, "ground_state": {"method": "r²SCAN", "program": "our DFT code", "energy_above_hull_meV_per_atom": 0, "magnetic_order": "none"}, "notes_on_the_results": {"notes": ["VASP then ran HSE06 on two of the defect's structures and on the perfect cell, with the atoms held. Those are the states that were stable in r²SCAN or might become so, and the hybrid hasn't tested any other charge. The valence-band top is the perfect cell's highest level, moved by r²SCAN's step from its k-point to the true top, and the gap of 4.9 eV is HSE06's by our DFT code.", "As the Fermi level rises through the gap, the defect's charge goes from 0 to −1. (0/−1) isn't settled: at a charge of 0, the study in r²SCAN, with self-interaction taken out, traps its hole, and the hybrid binds it less than that study does, and by under 0.6 eV if at all, on a structure from that study. It isn't known whether the defect can turn positive.", "Counting from the valence-band top, the study from r²SCAN's energies, in the same gap, has (0/−1) at 1.06 eV. That study's energy at a charge of 0 isn't plain r²SCAN's, whose self-interaction tends to spread a carrier. The trapped hole's energy is taken from its orbital, as calculated in the same structure without that carrier.", "At a charge of −1, it has 3 O at 2.70 Å and 4 Br at 3.35 to 3.47 Å, where Ba had 3 O at 2.58 Å and 4 Br at 3.34 to 3.49 Å.", "With self-interaction taken out, the study in r²SCAN traps a hole 1.06 eV from the valence-band top, at a charge of 0. Methods can differ by half an eV or more on such a carrier, even on one structure.", "These further numbers aren't settled. A state at a charge of 0 isn't counted, since a carrier is bound less than in r²SCAN with its self-interaction taken out. If it is counted, then by HSE06's own states, at 0 and −1, (0/−1) lies 0.45 eV above the valence-band top.", "No starting structure put a second hole into the first one's distortion, so a state with two may lie lower than any here, which would deepen its level or add one.", "HSE06 often makes so wide a gap too narrow, by a few tenths of an eV or, in the widest, by over 2 eV, so levels may lie further from one edge or both than is given, and one just inside the true gap may be missed."]}, "run_times": {"this_property": ["Our DFT code, r²SCAN single point (14 atoms, 36 k-points): 6 s on 4 vCPUs (Intel Xeon).", "Our DFT code, HSE06 single point with band energies (14 atoms, 36 k-points, bands at 1 k-point): 27 s on 16 vCPUs (Intel Xeon).", "Our DFT code, r²SCAN single point with band energies (14 atoms, 81 k-points, bands at 4 k-points): 6 s on 4 vCPUs (Intel Xeon).", "Our DFT code, r²SCAN DFPT Γ-point phonons, permittivity and Born charges with their ground state (14 atoms, 36 k-points, further k-points of its own for the field's response): 22 s on 16 vCPUs (AMD EPYC).", "pydefect, finite-size charge corrections, 17 runs: 2 to 4 s each on 4 vCPUs, summing to 46 s.", "Its runs, timed or not, include those on the perfect crystal, and the semilocal search for the defect's structures."]}}